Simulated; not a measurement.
{"material": "amorphous Sn₅₂Si₂₆Zn₂₂ oxide", "nominal_atomic_percent": {"O": 64.03, "Si": 9.35, "Sn": 18.71, "Zn": 7.91}, "how_its_cells_were_made": "The learned potential PET-MAD-S 1.6 cooled 6 melts of about 102 atoms (starting temperature 3500 to 3800 K) at 77 to 84 K/ps, with its pressure corrected to DFT's, to 45% of their starting temperature, and then to 300 K in a few ps. VASP, in r²SCAN+rVV10 without spin, then relaxed each glass's atoms and volume at 0 K. Springs kept the hot anions from pairing. So fast a quench leaves more disorder than a real glass has, and the composition may really crystallise or unmix.", "cells": 6, "density": {"method": "The volume that VASP's r²SCAN+rVV10 gave after the learned potential's quench.", "known_error": "It was 4% from the measured density (root mean square) in 45 oxide glasses and dense films.", "g_per_cm3": 5.21}, "thermal_conductivity": {"method": "Calculated by the harmonic theory of Allen and Feldman, in r²SCAN+rVV10 without spin, by our plane-wave PAW DFT code. That relaxed each cell's atoms again at its volume, to 0.003 eV/Å, and found its force constants by perturbation theory, at 500 eV and Γ. They were interpolated to 4×4×4 wavevectors, with the long-ranged forces of the Born charges. A mode's diffusivity sums its couplings to the others by the heat flux, and we gave that sum's delta function a Gaussian's standard deviation of 1.1 to 1.2 meV, which is four spacings of the lower half of the modes. The modes have Bose–Einstein statistics, and the structure is frozen at every temperature. Anharmonicity, the long free paths of sound waves, any electrons' heat and a film's interfaces are left out.", "known_error": "It usually reads low, and it failed its check on films. For about 55 bulk oxide glasses at room temperature, it gave a median 0.8 of the measured value, and 0.65 to 1.1 for eight in ten. About a quarter of those were measured as diffusivities, which we multiplied by our own heat capacities. For 19 oxide and nitride films the median was 0.8 too, but that range was 0.5 to 1.6, and it predicted the changes between one laboratory's films no better than assuming none. In–Zn and In–Ga–Zn oxides read 0.45 to 0.75, and no oxide of Hf or Zr could be checked. Other temperatures are nearly unchecked, and the cold values can be much lower still, as Si₃N₄'s was at 100 K.", "numerical_tests": "In tests on three to fourteen oxide cells each, other k-points, a higher cutoff or HSE06 moved the value at 300 K by under 2%. Twice the atoms moved Al₂O₃'s by 2%, and SiO₂'s by −1 ± 8%. VASP's force constants, with our own sum, agreed within 3% in two cells.", "cautions": ["Some of these results are doubtful; see the notes after them."], "at_300_k_w_per_m_k": 0.673, "its_standard_error_over_the_cells": 0.02, "by_cell_at_300_k_w_per_m_k": {"1": 0.612, "2": 0.69, "3": 0.651, "4": 0.704, "5": 0.712, "6": 0.672}, "thermal_diffusivity_at_300_k_mm2_per_s": 0.292, "by_temperature_w_per_m_k": {"100 K": 0.389, "150 K": 0.506, "200 K": 0.583, "250 K": 0.636, "300 K": 0.673, "400 K": 0.721, "500 K": 0.747, "600 K": 0.764}, "notes_on_the_results": {"cautions": ["In cell 5, some interpolated modes away from Γ are imaginary, and are left out."]}}, "minimum_thermal_conductivity": {"method": "Cahill and Pohl's formula, for comparison, with the speeds of sound from Voigt's averages of VASP's r²SCAN+rVV10 elastic constants. For those a learned potential proposed how the ions follow a strain.", "known_error": "For about 75 oxides and nitrides, the value at 300 K was a median 1.0 times the measured one, and 0.7 to 1.6 for eight in ten. Such cells' Young's moduli average about a fifth under the measured ones, so the speeds are probably a tenth low.", "longitudinal_and_transverse_speeds_km_per_s": [5.09, 2.67], "at_300_k_w_per_m_k": 0.95, "at_high_temperature_w_per_m_k": 1.1}, "thermodynamics": {"method": "Our harmonic sums over the same r²SCAN+rVV10 modes of our DFT code, at constant volume.", "known_error": "They weren't checked against measurements. They leave out anharmonicity, expansion, the glass transition and the configurational entropy.", "heat_capacity_j_per_g_k": {"100 K": 0.185, "150 K": 0.275, "200 K": 0.345, "250 K": 0.4, "300 K": 0.443, "400 K": 0.5, "500 K": 0.535, "600 K": 0.557}, "vibrational_entropy_at_300_k_j_per_k_and_mole_of_atoms": 18.9, "zero_point_energy_mev_per_atom": 76.8}, "vibrations": {"method": "Our sums over the same harmonic r²SCAN+rVV10 modes and Allen–Feldman diffusivities of our DFT code, with the cells pooled. A participation ratio is 1 where all atoms share a mode's energy equally.", "known_error": "They weren't checked against measurements. In four cells of various glasses, VASP's wavenumbers agreed within about 5 cm⁻¹ (root mean square). So small a cell describes the lowest band poorly, and overstates a localised mode's participation ratio.", "columns": ["per cent of the modes", "their mean diffusivity in mm²/s", "per cent of the conductivity at 300 K", "their mean participation ratio at Γ", "per cent of the infrared intensity at Γ, by the Born charges of every cell"], "by_wavenumber_per_cm": {"0 to 100": [8.8, 0.573, 24.0, 0.25, 1.0], "100 to 200": [18.5, 0.4, 33.9, 0.34, 5.1], "200 to 300": [15.7, 0.272, 18.3, 0.38, 8.6], "300 to 400": [11.2, 0.175, 7.5, 0.28, 9.7], "400 to 500": [11.7, 0.178, 6.8, 0.27, 15.2], "500 to 600": [10.8, 0.179, 5.4, 0.23, 14.1], "600 to 700": [8.1, 0.152, 2.8, 0.14, 10.3], "700 to 800": [4.6, 0.062, 0.5, 0.08, 5.4], "800 to 900": [2.9, 0.049, 0.2, 0.05, 6.8], "900 to 1000": [4.1, 0.087, 0.4, 0.07, 11.1], "1000 to 1100": [2.8, 0.092, 0.2, 0.05, 9.4], "1100 to 1200": [0.8, 0.069, 0.0, 0.03, 3.1], "1200 to 1300": [0.1, 0.023, 0.0, 0.02, 0.2]}}, "dielectric_response": {"method": "Perturbation theory in r²SCAN+rVV10 by our DFT code, on a shifted 2×2×2 mesh, with the ions' part from the harmonic modes at Γ. One soft mode can dominate that part in a cell, so these are medians over every cell.", "known_error": "These weren't themselves checked against measurements. In 356 oxide cells both constants were a median 2% above those of a method in VASP, whose static constant erred by about 25% against measured oxides. That one was 1.6 to 1.8 times too high for five of nine films with much La or Zr, and only 0.4 to 0.6 of the four highest measured constants, those of Nb₂O₅, SrTa₂O₆, LaLuO₃ and a bismuth borate.", "electronic_dielectric_constant": 3.57, "static_dielectric_constant": 11.6, "mean_born_charges_e": {"O": -1.92, "Si": 3.37, "Sn": 3.92, "Zn": 2.21}}, "run_times": ["r²SCAN+rVV10 relaxation, perturbation theory with a field and Allen–Feldman sums in our DFT code, 6 runs (100 to 103 atoms): 532 to 702 s each on 16 vCPUs (AMD EPYC)."]}